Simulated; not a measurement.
{"formula": "VNi6Ge", "space_group": "P4/mmm", "property": "Bader charges", "method": {"name": "r²SCAN, with Bader's analysis of the density", "program": "our DFT code", "known_error": "In our tests on over 100 crystals, our DFT code's and VASP's mean charges of an element differed by 0.01 e in the median, and by about 0.3 e at most, in perchlorates, where our DFT code's match a calculation with all the electrons."}, "notes": ["Sites are numbered by element in the order of the structure's list, and are given only where an element's atoms differ by 0.05 e or more.", "A Bader charge is not an oxidation state: in a salt it's usually smaller, and in an alloy it also counts how the atoms share the space.", "Our own script averages the atoms' charges, and gives any maximum of the density on a bond between two like atoms of a non-metal or metalloid to those atoms.", "Electrons between the atoms, as in an electride, count as an atom's unless the density has a maximum there."], "caution": "The crystal's structure or ground state is in some doubt; see the notes after the results.", "structure": {"cell": {"a": 3.525, "c": 7.048}, "sites": [["V", "1a", 0, 0, 0], ["Ni", "1c", 0.5, 0.5, 0], ["Ni", "1d", 0.5, 0.5, 0.5], ["Ni", "4i", 0, 0.5, 0.2446], ["Ge", "1b", 0, 0, 0.5]], "relaxed_in": "r²SCAN", "starting_structure": "a calculated one, made by putting other elements into a structure from the Materials Project or the Crystallography Open Database and relaxing it with the learned potential PET-OMat"}, "values": {"mean_charges_e": {"V": 1.17, "Ni": -0.22, "Ge": 0.14}, "charges_of_unlike_sites_e": {"Ni1": -0.34, "Ni2": -0.09, "Ni3": -0.22}, "mean_basin_volumes_Å3": {"V": 9.0, "Ni": 11.0, "Ge": 12.7}}, "ground_state": {"method": "r²SCAN", "program": "our DFT code", "energy_above_hull_meV_per_atom": 12, "magnetic_order": "ferromagnetic", "kind_of_order_is_decided_in_this_method": false}, "notes_on_the_results": {"notes": ["The remaining notes are on the crystal's structure and ground state.", "The magnetic order is undecided, since the lowest states are too close to rank with confidence. DFT often gives a metal weak moments that the real one lacks, so this one's may not be real."]}, "run_times": {"this_property": ["Our DFT code, r²SCAN single point with Bader charges (8 atoms, 980 k-points, spin-polarised): 2.3 min on 4 vCPUs (AMD EPYC)."]}}